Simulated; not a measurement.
{"formula": "LaMgRu", "space_group": "P-62m", "property": "electric field gradients and quadrupole couplings", "method": {"name": "r²SCAN", "program": "dft", "known_error": "In our tests on 74 crystals, 83 quadrupole couplings of various elements lay typically 10% from the measured ones, and within 25% four times in five, though small ones can be far off."}, "notes": ["The gradients are for atoms at rest. Vzz is the tensor's principal value of largest size. A coupling is the size of eQVzz/h, for the isotope's tabulated quadrupole moment Q (Stone, IAEA, INDC(NDS)-0833, 2021). A site's number counts its element's sites in the structure's order."], "caution": "Some of these results are doubtful; see the notes after them.", "values": {"sites": {"La": {"Vzz_1e21_V_per_m2": -4.99, "asymmetry": 0.83, "Vzz_axis": "along c", "isotope": "139La", "quadrupole_coupling_size_MHz": 24.8, "highest_NQR_line_MHz": 4.93}, "Mg": {"Vzz_1e21_V_per_m2": -0.81, "asymmetry": 0.08, "isotope": "25Mg", "quadrupole_coupling_size_MHz": 3.92, "highest_NQR_line_MHz": 1.17}, "Ru1": {"Vzz_1e21_V_per_m2": -5.23, "asymmetry": 0.0, "isotope": "101Ru", "quadrupole_coupling_size_MHz": 58.2, "highest_NQR_line_MHz": 17.4}, "Ru2": {"Vzz_1e21_V_per_m2": 2.64, "asymmetry": 0.0, "isotope": "101Ru", "quadrupole_coupling_size_MHz": 29.3, "highest_NQR_line_MHz": 8.79}}}, "structure": {"cell": {"a": 7.298, "c": 4.293}, "sites": [["La", "3f", 0.4174, 0, 0], ["Mg", "3g", 0.7635, 0, 0.5], ["Ru", "1a", 0, 0, 0], ["Ru", "2d", "1/3", "2/3", 0.5]], "relaxed_in": "r²SCAN", "starting_structure": "a calculated one from the Alexandria database"}, "ground_state": {"method": "r²SCAN", "program": "dft", "energy_above_hull_meV_per_atom": 80, "magnetic_order": "none"}, "notes_on_the_results": {"notes": ["At Mg, Ru1 and Ru2, a coarser mesh of k-points may change the gradient by up to a quarter, or by 0.04 × 10²¹ V/m² where it is small.", "Where the asymmetry is near 1, Vzz's sign and axis say little.", "The remaining notes are on the crystal's structure and ground state.", "The crystal lies 80 meV per atom above another structure of this formula, one from OQMD in space group Cmce."]}, "run_times": {"this_property": ["r²SCAN single point with electric field gradients (9 atoms, 2,299 k-points): 13 s on 16 vCPUs (AMD EPYC).", "r²SCAN single point with electric field gradients (9 atoms, 1,215 k-points): 60 s on 4 vCPUs (Intel Xeon).", "Together these used 7.5 vCPU-minutes."]}}